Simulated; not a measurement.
{"formula": "Li2BaMnV2O8", "space_group": "P-3", "property": "magnetocrystalline anisotropy and orbital moments", "method": {"name": "r²SCAN with spin–orbit coupling, in the projected form, by second variation", "program": "dft", "known_error": "On insulators with first-row d³ or high-spin d⁵ ions in our tests, it missed the measured anisotropy by up to 0.35 meV per magnetic atom. On eight of those in the DFT code, second variation missed by up to 0.13 meV, which was half of that crystal's measured value, and gave the wrong sign for one with a tiny anisotropy. r²SCAN has no unique form for spins that can tilt. On 60 random magnets with small cells, in the DFT code but with older PAW data and coarser k-meshes, the spin–orbit part in its multicollinear form, which we trust less, differed from the projected form's by a median of 21%, and had the other sign for 6. In the projected form, second variation came within 10% of self-consistent runs for 56 of the 58 of those that had both."}, "notes": ["These values belong to the calculated collinear order, which may well not be the real one, and another order would have others.", "Spin–orbit coupling is added to the collinear state by second variation. In r²SCAN the spin moments within atomic spheres are Mn ±4.17 μB. This calculation leaves out the U, so its moments and gap differ from the ground state's. Without spin–orbit coupling, and on a rough k-mesh, the gap is about 2.2 eV.", "The anisotropy is for 0 K, and includes the dipolar energy.", "The remaining notes are on the crystal's structure and ground state.", "In our tests on oxides of divalent Mn or Ni, the gap in r²SCAN with a U was mostly too narrow, by up to 1.8 eV.", "r²SCAN+U can choose the wrong magnetic order, or give one to a crystal that really has none."], "caution": "Some of these results are doubtful; see the notes after them.", "values": {"anisotropy_constant_MJ_per_m3": 0.037, "anisotropy_energy_meV_per_magnetic_atom": 0.04, "easy_axis": "a", "hard_axis": "[0.08 0.15 1]", "direction_is_clear_of_the_known_error": false}, "structure": {"cell": {"a": 5.264, "c": 7.277}, "sites": [["Li", "2d", "1/3", "2/3", 0.261], ["Ba", "1a", 0, 0, 0], ["Mn", "1b", 0, 0, 0.5], ["V", "2d", "1/3", "2/3", 0.7528], ["O", "2d", "1/3", "2/3", 0.9855], ["O", "6g", 0.0353, 0.3397, 0.6847]], "relaxed_in": "r²SCAN+U (U = 1.7 eV on Mn and 1 eV on V)", "starting_structure": "a measured one from the Crystallography Open Database"}, "ground_state": {"method": "r²SCAN+U", "program": "dft", "energy_above_hull_meV_per_atom": 0, "magnetic_order": "antiferromagnetic", "kind_of_order_is_decided_in_this_method": false}, "notes_on_the_results": {"notes": ["In the calculated order, spins are opposed in 2/3 of the Mn–Mn pairs at 5.26 Å and in all at 7.28 Å. The real crystal's pattern can be another.", "The easiest direction comes out as a. Spins along [0.50 1 −0.06] cost 0.040 meV per magnetic atom more, and along [0.08 0.15 1], the hardest, 0.062. The barrier between the first two is K = 0.0371 MJ/m³. K is less than semilocal functionals usually miss by in an insulator, so which direction is easier isn't settled. The order has less symmetry than the crystal, and this is for the domain whose spins are reversed by the shortest step along [110] and kept by that along a.", "In meV per magnetic atom, the energy along [0.50 1 −0.06] less that along a is made of +0.000 from spin–orbit coupling in second variation and +0.040 from the dipolar fields between the atoms (without a sample's shape). Half the change in each element's spin–orbit energy is Li +0.000, Ba +0.000, Mn +0.000, V +0.000, O +0.000. That splits what two elements cause together equally between them, and would add up to the first part if second order were exact.", "Orbital moments projected on orthogonalised (Löwdin) atomic orbitals are all under 0.002 μB.", "The dipolar part is summed over the spin density of the run without spin–orbit coupling. It leaves out each atom's field on itself, taking an atom to be all the points that lie nearest to it.", "In its projected form, r²SCAN sees the spin density only along the direction that is being tested, so a tilt of the spins away from that direction has no exchange field.", "The finest k-mesh has 360 points, with a smearing of 0.05 eV. The directions are compared by their free energies at that smearing. The PAW data and the cutoff, of 594 eV, are the defaults of the DFT code.", "The remaining notes are on the crystal's structure and ground state.", "The magnetic order is undecided, since the lowest states are too close to rank with confidence.", "The gap depends on the order: in r²SCAN+U and on the same k-points, another state, with a net moment of 5.0 μB per formula unit, has a gap that is 0.14 eV narrower."]}, "run_times": {"this_property": ["r²SCAN single point (28 atoms, 45 k-points, spin-polarised): 21 s on 8 vCPUs (Intel Xeon).", "NumPy and SciPy, dipolar sum over the spin density: 12 s on 8 vCPUs (Intel Xeon).", "r²SCAN single point with force-theorem magnetic anisotropy, continued from the converged state (28 atoms, 45 k-points, 360-point k-mesh for the non-self-consistent bands, spin-polarised): 7.8 min on 8 vCPUs (Intel Xeon).", "Together these used 67 vCPU-minutes."]}}